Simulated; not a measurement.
{"formula": "Y6BiSb2Se3", "space_group": "C2/m", "property": "relaxed structure and formation energy", "method": {"name": "r²SCAN+rVV10", "program": "dft"}, "notes": ["A learned potential took the relaxation's first steps, and DFT finished it. No distortion of lower symmetry was looked for, except any that an order of spins or orbitals brings, so the crystal may be unstable against one.", "The values with spin–orbit coupling rest on a further run, with no atom moved. All the others leave it out.", "The hull is built from a list of measured and predicted phases of these elements, in the same method. Most of those were relaxed by a learned potential and then loosely by DFT, which in a few left the potential's cell as it was.", "In our tests the cohesive energies of 22 transition metals missed by 0.4 eV per atom on average, and a compound carries its elements' errors in proportion.", "Without spin–orbit coupling, which lowers free atoms of Tl, Pb, Bi and Po, the cohesive energy is too high.", "The states at the Fermi level are averaged over about 0.1 eV.", "A label such as Y1 counts that element's sites, in the structure's order.", "The formation energy is relative to hcp Y (ferromagnetic in r²SCAN+rVV10, unlike the real metal; the moments lower that metal by about 40 meV per Y atom), rhombohedral Bi, rhombohedral Sb and trigonal Se.", "Our list of phases has no other structure of this formula, so none was compared."], "values": {"formation_energy_eV_per_atom": -1.674, "energy_above_hull_meV_per_atom": 13, "cohesive_energy_eV_per_atom": 5.2, "band_gap_eV": 0.0, "states_at_fermi_level_per_eV_per_atom": 0.39, "unenhanced_sommerfeld_coefficient_mJ_per_K2_per_mol_of_atoms": 0.91, "density_g_per_cm3": 6.32, "volume_Å3_per_atom": 26.79, "magnetic_order": "none", "formation_energy_with_spin_orbit_eV_per_atom": -1.67, "band_gap_with_spin_orbit_eV": 0.0, "states_at_fermi_level_with_spin_orbit_per_eV_per_atom": 0.39, "dimensions_of_bonding": 3, "is_polar": false, "nearest_neighbours_Å": {"Y–Se": 2.92, "Y–Sb": 3.03, "Y–Bi": 3.07}, "neighbours": {"Y1": "3 Se (2 at 2.95 and 1 at 2.96 Å) and 3 Sb at 3.03 Å", "Y2": "3 Se (1 at 2.92 and 2 at 2.96 Å), 2 Sb at 3.03 Å and 1 Bi at 3.08 Å", "Y3": "3 Se (2 at 2.92 and 1 at 2.94 Å), 1 Sb at 3.03 Å and 2 Bi at 3.07 Å", "Bi": "6 Y (4 at 3.07 and 2 at 3.08 Å) [octahedron]", "Sb": "6 Y at 3.03 Å [octahedron]", "Se1 and Se2": "6 Y at 2.92 to 2.96 Å [SeY₆ octahedron, angles 87 to 94°]"}, "lowest_mixture_of_other_formulas": [{"formula": "Y3Sb2Se", "space_group": "Immm", "share_of_atoms": 0.5, "formation_energy_eV_per_atom": -1.634, "structure_is_from": "OQMD"}, {"formula": "YSe", "space_group": "Fm-3m", "share_of_atoms": 0.333, "formation_energy_eV_per_atom": -2.041, "structure_is_from": "the Materials Project"}, {"formula": "YBi", "space_group": "Fm-3m", "share_of_atoms": 0.167, "formation_energy_eV_per_atom": -1.141, "structure_is_from": "the Materials Project"}], "energy_above_that_mixture_meV_per_atom": 13}, "structure": {"cell": {"a": 18.425, "b": 4.237, "c": 8.453, "beta": 102.98}, "sites": [["Y", "4i", 0.1648, 0, 0.5888], ["Y", "4i", 0.1713, 0, 0.0789], ["Y", "4i", 0.4978, 0, 0.2617], ["Bi", "2a", 0, 0, 0], ["Sb", "4i", 0.3334, 0, 0.667], ["Se", "2c", 0, 0, 0.5], ["Se", "4i", 0.3341, 0, 0.1672]], "relaxed_in": "r²SCAN+rVV10", "before_relaxation": {"source": "a calculated one from the Alexandria database", "space_group": "C2/m", "cell": {"a": 18.574, "b": 4.26, "c": 8.509, "beta": 103.3}, "sites": [["Y", "4i", 0.1646, 0, 0.5884], ["Y", "4i", 0.1719, 0, 0.0786], ["Y", "4i", 0.4976, 0, 0.2633], ["Bi", "2a", 0, 0, 0], ["Sb", "4i", 0.3335, 0, 0.6677], ["Se", "2c", 0, 0, 0.5], ["Se", "4i", 0.3341, 0, 0.1676]]}}, "notes_on_the_results": {"notes": ["Through its 3 Se, each Y shares edges with 3 Y, and corners with 9 Y (Y–Se–Y 91 to 180°). That count leaves out Bi and Sb.", "No lower state came from starting with parallel spins."], "on_the_method": {"known_error": "On compounds with a large volume per atom in our tests, it missed measured formation enthalpies by 0.06 eV per atom and volumes by 1.7% on average. Its competing phases and elements may have used any of our builds. Put on one zero, their energies agreed within 0.13 meV per atom in nine of ten, but about one magnetic run in fifty ended in another state."}}, "run_times": {"relaxation_and_ground_state": ["The learned potential PET-MAD, first guess at the structure, which DFT may not use (12 atoms): 15 s on 4 vCPUs (AMD EPYC).", "r²SCAN+rVV10 single point (12 atoms, 36 k-points, spin-polarised): 22 s on 4 vCPUs (AMD EPYC).", "r²SCAN+rVV10 single point, 4 runs (12 atoms): from 8 s (120 k-points, light settings) to 16 s (288 k-points) on 16 vCPUs (AMD EPYC), summing to 47 s.", "r²SCAN+rVV10 relaxation (12 atoms, 135 k-points, 4 steps): 17 s on 16 vCPUs (AMD EPYC).", "r²SCAN+rVV10 single point with band energies (12 atoms, 162 k-points, bands at 225 k-points): 22 s on 16 vCPUs (AMD EPYC).", "r²SCAN+rVV10 single point with density of states (12 atoms, 80 k-points, 640-point k-mesh for the density of states): 18 s on 16 vCPUs (AMD EPYC).", "r²SCAN+rVV10+SOC single point with density of states (12 atoms, 80 k-points, 640-point k-mesh for the density of states): 64 s on 16 vCPUs (AMD EPYC).", "Together these used 47 vCPU-minutes."]}}